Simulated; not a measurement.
{"formula": "FeON", "space_group": "I4/mmm", "property": "Bader charges", "method": {"name": "r²SCAN, with Bader's analysis of the density", "program": "our DFT code", "known_error": "In our tests on over 100 crystals, our DFT code's and VASP's mean charges of an element differed by 0.01 e in the median, and by about 0.3 e at most, in perchlorates, where our DFT code's match a calculation with all the electrons."}, "notes": ["A Bader charge is not an oxidation state: in a salt it's usually smaller, and in an alloy it also counts how the atoms share the space.", "Our own script averages the atoms' charges, and gives any maximum of the density on a bond between two like atoms of a non-metal or metalloid to those atoms.", "The remaining notes are on the crystal's structure and ground state.", "r²SCAN can choose the wrong magnetic order, or give one to a crystal that really has none."], "caution": "The crystal's structure or ground state is in some doubt; see the notes after the results.", "structure": {"cell": {"a": 2.929, "c": 14.755}, "sites": [["Fe", "4e", 0, 0, 0.1663], ["O", "4e", 0, 0, 0.3119], ["N", "4e", 0, 0, 0.0387]], "relaxed_in": "r²SCAN", "starting_structure": "a calculated one from the Alexandria database"}, "values": {"mean_charges_e": {"Fe": 1.61, "O": -1.3, "N": -0.31}, "mean_basin_volumes_Å3": {"Fe": 8.2, "O": 11.3, "N": 12.1}}, "ground_state": {"method": "r²SCAN", "program": "our DFT code", "energy_above_hull_meV_per_atom": 151, "magnetic_order": "antiferromagnetic"}, "notes_on_the_results": {"notes": ["The remaining notes are on the crystal's structure and ground state.", "The crystal's relaxation began in space group Fmmm with 6 atoms in the primitive cell, and ended within 0.03 Å of the higher symmetry of space group I4/mmm.", "In its magnetic order, a distortion strains the crystal by up to 0.5% and shifts atoms by up to 0.01 Å, which is averaged out in the structure that is given.", "Without a U, the gap in r²SCAN of a compound with moments on an open d shell can be several times too narrow."]}, "run_times": {"this_property": ["Our DFT code, r²SCAN single point with Bader charges (12 atoms, 336 k-points, spin-polarised): 43 s on 16 vCPUs (AMD EPYC)."]}}